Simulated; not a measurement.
{"formula": "La2AgAu3Al4", "space_group": "P-4m2", "property": "relaxed structure and formation energy", "method": {"name": "r²SCAN", "program": "our DFT code", "known_error": "On alloys and other crystals with few anions or none in our tests, it missed measured formation enthalpies by 0.05 eV per atom and volumes by 1.5% on average. Its competing phases and elements may have used any of our builds. Put on one zero, their energies agreed within 0.13 meV per atom in nine of ten, but about one magnetic run in fifty ended in another state."}, "notes": ["A learned potential took the relaxation's first steps, and DFT finished it. No distortion of lower symmetry was looked for, except any that an order of spins or orbitals brings, so the crystal may be unstable against one.", "The values with spin–orbit coupling rest on a further run, with no atom moved. All the others leave it out. In our tests on six compounds, our DFT code and VASP differed by 0.01 eV per atom on average in the coupling's effect on the formation energy.", "The hull is built from a list of measured and predicted phases of these elements, in the same method. Most of those were relaxed by a learned potential and then loosely by DFT, which in a few left the potential's cell as it was.", "In our tests the cohesive energies of 22 transition metals missed by 0.4 eV per atom on average, and a compound carries its elements' errors in proportion.", "The states at the Fermi level are averaged over about 0.1 eV.", "A label such as Au1 counts that element's sites, in the structure's order.", "The formation energy is relative to double hcp La, fcc Ag, fcc Au and fcc Al.", "Our list of phases has no other structure of this formula, so none was compared."], "structure": {"cell": {"a": 4.441, "c": 10.583}, "sites": [["La", "2g", 0, 0.5, 0.2511], ["Ag", "1a", 0, 0, 0], ["Au", "1b", 0.5, 0.5, 0], ["Au", "2g", 0, 0.5, 0.6281], ["Al", "1c", 0.5, 0.5, 0.5], ["Al", "1d", 0, 0, 0.5], ["Al", "2g", 0, 0.5, 0.8686]], "relaxed_in": "r²SCAN", "before_relaxation": {"source": "a calculated one from the Alexandria database", "space_group": "P-4m2", "cell": {"a": 4.47, "c": 10.589}, "sites": [["La", "2g", 0, 0.5, 0.25], ["Ag", "1a", 0, 0, 0], ["Au", "1b", 0.5, 0.5, 0], ["Au", "2g", 0, 0.5, 0.6282], ["Al", "1c", 0.5, 0.5, 0.5], ["Al", "1d", 0, 0, 0.5], ["Al", "2g", 0, 0.5, 0.8678]]}}, "values": {"formation_energy_eV_per_atom": -0.741, "energy_above_hull_meV_per_atom": 0, "cohesive_energy_eV_per_atom": 4.28, "band_gap_eV": 0.0, "states_at_fermi_level_per_eV_per_atom": 0.55, "unenhanced_sommerfeld_coefficient_mJ_per_K2_per_mol_of_atoms": 1.29, "density_g_per_cm3": 8.63, "volume_Å3_per_atom": 20.87, "magnetic_order": "none", "formation_energy_with_spin_orbit_eV_per_atom": -0.77, "band_gap_with_spin_orbit_eV": 0.0, "states_at_fermi_level_with_spin_orbit_per_eV_per_atom": 0.53, "dimensions_of_bonding": 3, "is_polar": false, "nearest_neighbours_Å": {"Au–Al": 2.54, "Ag–Al": 2.62, "La–Al": 3.39}, "neighbours": {"La": "8 Al (4 at 3.39 and 4 at 3.45 Å), 6 Au (4 at 3.39 and 2 at 3.46 Å) and 2 Ag at 3.46 Å", "Ag": "4 Al at 2.62 Å, 4 Au at 3.14 Å and 4 La at 3.46 Å [distorted cuboctahedron]", "Au1": "4 Al at 2.62 Å, 4 Ag at 3.14 Å and 4 La at 3.46 Å [distorted cuboctahedron]", "Au2": "5 Al (1 at 2.54 and 4 at 2.60 Å) and 4 La at 3.39 Å", "Al1 and Al2": "4 Au at 2.60 Å, 4 Al at 3.14 Å and 4 La at 3.45 Å", "Al3": "3 Au (1 at 2.54 and 2 at 2.62 Å), 2 Ag at 2.62 Å and 4 La at 3.39 Å"}, "lowest_mixture_of_other_formulas": [{"formula": "LaAu2Al2", "space_group": "P4/nmm", "share_of_atoms": 0.583, "formation_energy_eV_per_atom": -0.83, "structure_is_by_analogy": true}, {"formula": "La2AgAu2Al5", "space_group": "Ibam", "share_of_atoms": 0.333, "formation_energy_eV_per_atom": -0.685, "structure_is_from": "our own calculations"}, {"formula": "La14Ag51", "space_group": "P-6", "share_of_atoms": 0.077, "formation_energy_eV_per_atom": -0.253, "structure_is_from": "the Materials Project"}, {"formula": "Ag", "share_of_atoms": 0.006}], "energy_above_that_mixture_meV_per_atom": -9}, "notes_on_the_results": {"notes": ["The relaxed crystal is itself among the listed phases, one from Alexandria.", "No lower state came from starting with parallel or opposed spins."]}, "run_times": {"relaxation_and_ground_state": ["The learned potential PET-MAD, first guess at the structure, which DFT may not use (10 atoms): 14 s on 4 vCPUs (AMD EPYC).", "Our DFT code, r²SCAN single point, 9 runs: from 14 s (10 atoms, 75 k-points, spin-polarised) to 44 s (20 atoms, 72 k-points, spin-polarised, light settings) on 4 vCPUs, summing to 4.4 min.", "Our DFT code, r²SCAN single point, 2 runs (20 atoms, 72 k-points, spin-polarised, light settings): 17 to 21 s each on 16 vCPUs (AMD EPYC).", "Our DFT code, r²SCAN relaxation (10 atoms, 196 k-points, 5 steps): 12 s on 16 vCPUs (AMD EPYC).", "Our DFT code, r²SCAN single point with band energies (10 atoms, 256 k-points, bands at 121 k-points): 13 s on 16 vCPUs (AMD EPYC).", "Our DFT code, r²SCAN single point with density of states (10 atoms, 147 k-points, 1,176-point k-mesh for the density of states): 11 s on 16 vCPUs (AMD EPYC).", "Our DFT code, r²SCAN+SOC single point with density of states (10 atoms, 147 k-points, 1,176-point k-mesh for the density of states): 34 s on 16 vCPUs (AMD EPYC).", "Together these used 47 vCPU-minutes."]}}